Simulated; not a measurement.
{"formula": "LaAlMoO6", "space_group": "P312", "property": "phonon spectrum", "method": {"name": "harmonic phonons by finite displacements in r²SCAN", "program": "Our DFT code for the forces and phonopy 4.13 for the interpolation, with our own scripts for the force constants and sums", "known_error": "In our tests of r²SCAN, 11 of 136 crystals with a measured structure had an imaginary mode, and in 7 crystals whose lowest mode was at 20i to 73i cm⁻¹, VASP's lay within 9 cm⁻¹ of it."}, "notes": ["The force constants are from frozen waves at 4 distinct wavevectors, on a superlattice that is at least 10 Å across.", "The LO–TO splitting is from Born charges and ε∞ found by perturbation theory in our DFT code with r²SCAN.", "The zone's boundary is listed only where a wave doubles the cell.", "The dispersion's lines are in the reciprocal axes of the conventional cell, and run from Γ up to the wave that doubles the primitive cell. A point with * is interpolated, which is least sure for the lowest branches, and can make a real mode imaginary. At ζ = 0 the longitudinal modes have their shift for that direction.", "A negative frequency is an imaginary one.", "The remaining notes are on the crystal's structure and ground state.", "The gap in r²SCAN is typically 20 to 30% too narrow, by our tests."], "caution": "Some of these results are doubtful; see the notes after them.", "values": {"has_imaginary_modes": true, "most_imaginary_frequency_cm-1": -40, "most_imaginary_at": "L", "highest_frequency_cm-1": 798, "optical_frequencies_at_gamma_cm-1": [69, 110, 110, 170, 216, 216, 273, 282, 282, 319, 382, 382, 444, 444, 485, 485, 522, 565, 565, 624, 633, 639, 639, 791], "frequencies_at_zone_boundary_cm-1": {"L": [-40, 85, 94, 106, 147, 190, 199, 214, 225, 269, 269, 317, 317, 354, 400, 462, 470, 500, 518, 548, 576, 577, 608, 642, 674, 700, 792], "M": [44, 62, 91, 102, 137, 188, 211, 219, 234, 274, 287, 304, 328, 361, 373, 461, 470, 492, 504, 555, 569, 602, 613, 635, 654, 743, 796], "A": [78, 78, 90, 90, 133, 180, 182, 182, 199, 284, 292, 292, 324, 400, 400, 444, 444, 499, 499, 547, 571, 571, 617, 617, 632, 788, 788]}, "dispersion_cm-1": {"(ζ, 0, 0)": {"ζ = 0": [0, 0, 0, 69, 110, 147, 170, 216, 220, 273, 282, 305, 319, 382, 398, 444, 461, 485, 522, 565, 565, 623, 624, 633, 639, 770, 791], "ζ = 1/24*": [-8, 16, 23, 69, 111, 147, 170, 215, 220, 273, 283, 306, 319, 382, 397, 445, 461, 485, 521, 564, 564, 623, 624, 633, 638, 769, 791], "ζ = 1/4*": [26, 60, 78, 105, 117, 159, 179, 210, 226, 271, 301, 302, 321, 373, 387, 453, 466, 485, 515, 560, 561, 615, 619, 637, 644, 757, 795], "ζ = 1/2": [44, 62, 91, 102, 137, 188, 211, 219, 234, 274, 287, 304, 328, 361, 373, 461, 470, 492, 504, 555, 569, 602, 613, 635, 654, 743, 796]}, "(ζ, ζ, 0)": {"ζ = 0": [0, 0, 0, 69, 110, 147, 170, 216, 220, 273, 282, 305, 319, 382, 398, 444, 461, 485, 522, 565, 565, 623, 624, 633, 639, 770, 791], "ζ = 1/3*": [63, 76, 120, 125, 144, 157, 205, 231, 245, 259, 286, 300, 345, 361, 384, 439, 484, 492, 497, 549, 577, 587, 611, 617, 709, 713, 794], "ζ = 1/2": [44, 62, 91, 102, 137, 188, 211, 219, 234, 274, 287, 304, 328, 361, 373, 461, 470, 492, 504, 555, 569, 602, 613, 635, 654, 743, 796]}, "(0, 0, ζ)": {"ζ = 0": [0, 0, 0, 110, 110, 165, 188, 216, 216, 282, 282, 319, 323, 382, 382, 444, 444, 485, 485, 546, 565, 565, 633, 639, 639, 786, 791], "ζ = 1/4*": [47, 49, 90, 99, 107, 172, 194, 197, 201, 283, 293, 299, 327, 389, 393, 443, 446, 489, 494, 546, 564, 569, 628, 630, 632, 786, 790], "ζ = 1/2": [78, 78, 90, 90, 133, 180, 182, 182, 199, 284, 292, 292, 324, 400, 400, 444, 444, 499, 499, 547, 571, 571, 617, 617, 632, 788, 788]}}, "density_of_states": {"bin_width_cm-1": 40, "percent_of_modes": [1, 6, 8, 4, 6, 8, 4, 7, 4, 7, 0, 7, 7, 4, 6, 8, 3, 1, 2, 4], "percent_imaginary": 0.2}, "mean_frequency_cm-1": null, "zero_point_energy_meV_per_atom": null, "vibrational_entropy_J_per_K_mol_atoms": null, "isochoric_heat_capacity_J_per_K_mol_atoms": null}, "structure": {"cell": {"a": 5.056, "c": 5.174}, "sites": [["La", "1a", 0, 0, 0], ["Al", "1d", "1/3", "2/3", 0.5], ["Mo", "1f", "2/3", "1/3", 0.5], ["O", "6l", 0.0021, 0.3816, 0.7061]], "relaxed_in": "r²SCAN", "starting_structure": "a calculated one from the Alexandria database"}, "ground_state": {"method": "r²SCAN", "program": "our DFT code", "energy_above_hull_meV_per_atom": 69, "magnetic_order": "none"}, "notes_on_the_results": {"notes": ["There are imaginary modes at 1 of the 4 wavevectors that were calculated. The lowest calculated mode is 40i cm⁻¹ at L. It has 66% of its kinetic energy on La, 16% on O and 15% on Mo, and moves the atoms mostly perpendicular to c. La moves furthest. So the crystal would distort at 0 K, unless zero-point motion prevents it. Heat can make such a structure stable, which harmonic phonons can't show.", "The optical frequencies at Γ are without the shift of the longitudinal modes, which takes none above the highest.", "The sums over the modes don't count as values, since they need every mode to be real. With every imaginary mode, which is 0.2% of all, taken as a real one of the same size, the sums over the zone give a mean frequency of 381 cm⁻¹, a zero-point energy of 70.8 meV per atom, and at 298 K an entropy of 19.3 and a heat capacity of 18.4 J/(K·mol of atoms). The lowest gap in the spectrum runs from 245 to 257 cm⁻¹."]}, "run_times": {"this_property": ["Our DFT code, r²SCAN single point, 13 runs (9 atoms, 192 k-points): 14 to 22 s each on 4 vCPUs (AMD EPYC), summing to 4.5 min.", "Our DFT code, r²SCAN single point, 34 runs (18 atoms, 96 k-points): 10 to 14 s each on 16 vCPUs (AMD EPYC), summing to 6.7 min.", "Our DFT code, r²SCAN DFPT permittivity and Born charges with their ground state (9 atoms, 150 k-points, further k-points of its own for the field's response): 9 s on 16 vCPUs (AMD EPYC).", "phonopy, phonon spectrum and thermal properties from given force constants (9 atoms): 3 s on 4 vCPUs (AMD EPYC).", "phonopy, phonon density of states from given force constants (9 atoms): 2 s on 4 vCPUs (AMD EPYC).", "phonopy, phonon dispersion from given force constants (9 atoms): 2 s on 4 vCPUs (AMD EPYC).", "Together these used 2.1 vCPU-hours."]}}